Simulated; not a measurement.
{"series": "on Si(100)-(2×1), with one OH and one H on each dimer, and every OH on the same side of the row: first M(NMe₂)₄ binds at O–H and loses NMe₂ as HNMe₂; and in this step the grafted group loses NMe₂ as HNMe₂ to another O–H", "what_changes": "the central atom M", "about": "These values are gathered from the members' own records, and the series may have further members that aren't given here. A pair of members is compared in the methods that have both. The methods disagree on it if two put it in opposite orders, each by more than any stated margin, and it's otherwise too close to tell if one is within that margin. Signs are counted likewise. A percentage is null where the mean size is within the margin. Agreement between methods doesn't show that they're right.", "quantities": [{"quantity": "the largest rise on the whole way from the reactants to the products, any desorption included, in eV", "methods_and_checks": [{"for": ["Sn", "Ti"], "about": "Plane-wave PAW DFT on slabs in VASP 6.6.1, with no zero-point terms. A learned potential proposed the structures, r²SCAN+rVV10 converged them, and any other method is a single point on those. This sort of step missed our check against measurements. Against 4 measured apparent activation energies, of silanes with silica's OH and of water with Al–CH₃, with zero-point terms added, r²SCAN+rVV10 was off by 0.27 eV on average (31% of their mean size), and too low in 2. On the same structures the error was 0.26 eV (30%) in HSE06-D3(BJ), 0.28 eV (33%) in rev-vdW-DF2, 0.48 eV (56%) in RPBE. Of 5 differences over 0.3 eV between those cases, r²SCAN+rVV10 had the right sign in 3, and was off by 0.45 eV (55%) on average. One reference was measured in supercritical CO₂, and one is our slope through two measured rates. No barrier of a metal precursor, or on a nitride, was checked. As a rough test of energies, one molecule's ligand exchanges in r²SCAN+rVV10 released this share of a whole cycle's measured heat, which includes the film's condensation: 72% for Al₂O₃. These checks, and any counts of repeated searches, are from calculations in our DFT code, another code. On our DFT code's structures for 81 cases, VASP's barriers and energies differed from that code's by a mean 0.016 eV in r²SCAN+rVV10 (1.4% of their mean size), by 0.009 eV or less in HSE06-D3(BJ) and RPBE (under 1%), and by 0.031 eV in rev-vdW-DF2 (3%). In the 38 quickest of 64 cases that were repeated whole, r²SCAN+rVV10's values differed by a median 0.013 eV (1%). But three of those searches ended with another path or site, and had values up to fourfold, or 1.5 eV, apart. RPBE has no dispersion term, so can put a state that dispersion binds, as it does a large adsorbed molecule, far too high. The methods' agreement is therefore also counted without it. A value “on a cluster” is a hybrid's on the slab, corrected to the named method on a cluster that is cut from it, and so isn't independent of that hybrid's."}, {"for": ["Zr"], "about": "Plane-wave PAW DFT on slabs in VASP 6.6.1, with no zero-point terms. A learned potential proposed the structures, r²SCAN+rVV10 converged them, and any other method is a single point on those. This sort of step missed our check against measurements. Against 4 measured apparent activation energies, of silanes with silica's OH and of water with Al–CH₃, with zero-point terms added, r²SCAN+rVV10 was off by 0.27 eV on average (31% of their mean size), and too low in 2. On the same structures the error was 0.26 eV (30%) in HSE06-D3(BJ), 0.28 eV (33%) in rev-vdW-DF2, 0.48 eV (56%) in RPBE. Of 5 differences over 0.3 eV between those cases, r²SCAN+rVV10 had the right sign in 3, and was off by 0.45 eV (55%) on average. One reference was measured in supercritical CO₂, and one is our slope through two measured rates. No barrier of a metal precursor, or on a nitride, was checked. As a rough test of energies, one molecule's ligand exchanges in r²SCAN+rVV10 released this share of a whole cycle's measured heat, which includes the film's condensation: 72% for Al₂O₃. These checks, and any counts of repeated searches, are from calculations in our DFT code, another code. On our DFT code's structures for 81 cases, VASP's barriers and energies differed from that code's by a mean 0.016 eV in r²SCAN+rVV10 (1.4% of their mean size), by 0.009 eV or less in HSE06-D3(BJ) and RPBE (under 1%), and by 0.031 eV in rev-vdW-DF2 (3%). In the 38 quickest of 64 cases that were repeated whole, r²SCAN+rVV10's values differed by a median 0.013 eV (1%). But three of those searches ended with another path or site, and had values up to fourfold, or 1.5 eV, apart. RPBE has no dispersion term, so can put a state that dispersion binds, as it does a large adsorbed molecule, far too high. The methods' agreement is therefore also counted without it."}], "members": [{"member": "Sn", "note": "Its own record lists a doubt. Its step draws two distant sites together, and its energies may be far lower at a closer pair.", "r²SCAN+rVV10": 0.64, "CCSD(T) on a cluster": 0.53, "HSE06-D3(BJ)": 0.5, "rev-vdW-DF2": 0.54, "RPBE": 0.36, "ωB97M-V on a cluster": 0.56}, {"member": "Ti", "note": "Its own record lists a doubt. Its step draws two distant sites together, and its energies may be far lower at a closer pair.", "r²SCAN+rVV10": 0.5, "CCSD(T) on a cluster": 0.53, "HSE06-D3(BJ)": 0.38, "rev-vdW-DF2": 0.44, "RPBE": 0.24, "ωB97M-V on a cluster": 0.42}, {"member": "Zr", "note": "No saddle was found, and the barrier is unknown."}], "agreement": {"margin": 0.03, "all methods but CCSD(T) on a cluster and RPBE and ωB97M-V on a cluster": {"on_each_member's_sign": {"agree": 2, "disagree": 0}, "on_each_pair's_order": {"agree": 1, "disagree": 0}}, "all methods": {"on_each_member's_sign": {"agree": 2, "disagree": 0}, "on_each_pair's_order": {"agree": 0, "disagree": 0, "too_close_to_tell": 1}}, "HSE06-D3(BJ) against r²SCAN+rVV10": {"on_each_member's_sign": {"agree": 2, "disagree": 0}, "on_each_pair's_order": {"agree": 1, "disagree": 0}, "mean_difference": -0.13, "mean_absolute_difference_as_percent_of_the_mean_size": 22.8, "mean_absolute_difference_in_changes_between_members_as_percent_of_their_mean_size": 14.3}, "rev-vdW-DF2 against r²SCAN+rVV10": {"on_each_member's_sign": {"agree": 2, "disagree": 0}, "on_each_pair's_order": {"agree": 1, "disagree": 0}, "mean_difference": -0.08, "mean_absolute_difference_as_percent_of_the_mean_size": 14.0, "mean_absolute_difference_in_changes_between_members_as_percent_of_their_mean_size": 28.6}, "CCSD(T) on a cluster against r²SCAN+rVV10": {"on_each_member's_sign": {"agree": 2, "disagree": 0}, "on_each_pair's_order": {"agree": 0, "disagree": 0, "too_close_to_tell": 1}, "mean_difference": -0.04, "mean_absolute_difference_as_percent_of_the_mean_size": 12.3, "mean_absolute_difference_in_changes_between_members_as_percent_of_their_mean_size": 100.0}, "RPBE against r²SCAN+rVV10": {"on_each_member's_sign": {"agree": 2, "disagree": 0}, "on_each_pair's_order": {"agree": 1, "disagree": 0}, "mean_difference": -0.27, "mean_absolute_difference_as_percent_of_the_mean_size": 47.4, "mean_absolute_difference_in_changes_between_members_as_percent_of_their_mean_size": 14.3}, "ωB97M-V on a cluster against r²SCAN+rVV10": {"on_each_member's_sign": {"agree": 2, "disagree": 0}, "on_each_pair's_order": {"agree": 1, "disagree": 0}, "mean_difference": -0.08, "mean_absolute_difference_as_percent_of_the_mean_size": 14.0, "mean_absolute_difference_in_changes_between_members_as_percent_of_their_mean_size": 0.0}}}, {"quantity": "the reaction energy, in eV", "methods_and_checks": [{"for": ["Sn", "Ti"], "about": "Plane-wave PAW DFT on slabs in VASP 6.6.1, with no zero-point terms. A learned potential proposed the structures, r²SCAN+rVV10 converged them, and any other method is a single point on those. This sort of step missed our check against measurements. Against 4 measured apparent activation energies, of silanes with silica's OH and of water with Al–CH₃, with zero-point terms added, r²SCAN+rVV10 was off by 0.27 eV on average (31% of their mean size), and too low in 2. On the same structures the error was 0.26 eV (30%) in HSE06-D3(BJ), 0.28 eV (33%) in rev-vdW-DF2, 0.48 eV (56%) in RPBE. Of 5 differences over 0.3 eV between those cases, r²SCAN+rVV10 had the right sign in 3, and was off by 0.45 eV (55%) on average. One reference was measured in supercritical CO₂, and one is our slope through two measured rates. No barrier of a metal precursor, or on a nitride, was checked. As a rough test of energies, one molecule's ligand exchanges in r²SCAN+rVV10 released this share of a whole cycle's measured heat, which includes the film's condensation: 72% for Al₂O₃. These checks, and any counts of repeated searches, are from calculations in our DFT code, another code. On our DFT code's structures for 81 cases, VASP's barriers and energies differed from that code's by a mean 0.016 eV in r²SCAN+rVV10 (1.4% of their mean size), by 0.009 eV or less in HSE06-D3(BJ) and RPBE (under 1%), and by 0.031 eV in rev-vdW-DF2 (3%). In the 38 quickest of 64 cases that were repeated whole, r²SCAN+rVV10's values differed by a median 0.013 eV (1%). But three of those searches ended with another path or site, and had values up to fourfold, or 1.5 eV, apart. RPBE has no dispersion term, so can put a state that dispersion binds, as it does a large adsorbed molecule, far too high. The methods' agreement is therefore also counted without it. A value “on a cluster” is a hybrid's on the slab, corrected to the named method on a cluster that is cut from it, and so isn't independent of that hybrid's."}, {"for": ["Zr"], "about": "Plane-wave PAW DFT on slabs in VASP 6.6.1, with no zero-point terms. A learned potential proposed the structures, r²SCAN+rVV10 converged them, and any other method is a single point on those. This sort of step missed our check against measurements. Against 4 measured apparent activation energies, of silanes with silica's OH and of water with Al–CH₃, with zero-point terms added, r²SCAN+rVV10 was off by 0.27 eV on average (31% of their mean size), and too low in 2. On the same structures the error was 0.26 eV (30%) in HSE06-D3(BJ), 0.28 eV (33%) in rev-vdW-DF2, 0.48 eV (56%) in RPBE. Of 5 differences over 0.3 eV between those cases, r²SCAN+rVV10 had the right sign in 3, and was off by 0.45 eV (55%) on average. One reference was measured in supercritical CO₂, and one is our slope through two measured rates. No barrier of a metal precursor, or on a nitride, was checked. As a rough test of energies, one molecule's ligand exchanges in r²SCAN+rVV10 released this share of a whole cycle's measured heat, which includes the film's condensation: 72% for Al₂O₃. These checks, and any counts of repeated searches, are from calculations in our DFT code, another code. On our DFT code's structures for 81 cases, VASP's barriers and energies differed from that code's by a mean 0.016 eV in r²SCAN+rVV10 (1.4% of their mean size), by 0.009 eV or less in HSE06-D3(BJ) and RPBE (under 1%), and by 0.031 eV in rev-vdW-DF2 (3%). In the 38 quickest of 64 cases that were repeated whole, r²SCAN+rVV10's values differed by a median 0.013 eV (1%). But three of those searches ended with another path or site, and had values up to fourfold, or 1.5 eV, apart. RPBE has no dispersion term, so can put a state that dispersion binds, as it does a large adsorbed molecule, far too high. The methods' agreement is therefore also counted without it."}], "members": [{"member": "Sn", "note": "Its own record lists a doubt. Its step draws two distant sites together, and its energies may be far lower at a closer pair.", "r²SCAN+rVV10": 0.37, "CCSD(T) on a cluster": 0.27, "HSE06-D3(BJ)": 0.35, "rev-vdW-DF2": 0.36, "RPBE": -0.37, "ωB97M-V on a cluster": 0.27}, {"member": "Ti", "note": "Its own record lists a doubt. Its step draws two distant sites together, and its energies may be far lower at a closer pair.", "r²SCAN+rVV10": 0.0, "CCSD(T) on a cluster": -0.02, "HSE06-D3(BJ)": 0.0, "rev-vdW-DF2": -0.01, "RPBE": -0.65, "ωB97M-V on a cluster": -0.1}, {"member": "Zr", "note": "Its own record lists a doubt. Its step draws two distant sites together, and its energies may be far lower at a closer pair.", "r²SCAN+rVV10": -0.12, "HSE06-D3(BJ)": -0.11, "rev-vdW-DF2": -0.11, "RPBE": -0.71}], "agreement": {"margin": 0.03, "all methods but CCSD(T) on a cluster and RPBE and ωB97M-V on a cluster": {"on_each_member's_sign": {"agree": 2, "disagree": 0, "too_close_to_tell": 1}, "on_each_pair's_order": {"agree": 3, "disagree": 0}}, "all methods": {"on_each_member's_sign": {"agree": 1, "disagree": 1, "too_close_to_tell": 1}, "on_each_pair's_order": {"agree": 3, "disagree": 0}}, "HSE06-D3(BJ) against r²SCAN+rVV10": {"on_each_member's_sign": {"agree": 2, "disagree": 0, "too_close_to_tell": 1}, "on_each_pair's_order": {"agree": 3, "disagree": 0}, "mean_difference": -0.00333, "mean_absolute_difference_as_percent_of_the_mean_size": 6.1, "mean_absolute_difference_in_changes_between_members_as_percent_of_their_mean_size": 6.1}, "rev-vdW-DF2 against r²SCAN+rVV10": {"on_each_member's_sign": {"agree": 2, "disagree": 0, "too_close_to_tell": 1}, "on_each_pair's_order": {"agree": 3, "disagree": 0}, "mean_difference": -0.00333, "mean_absolute_difference_as_percent_of_the_mean_size": 6.1, "mean_absolute_difference_in_changes_between_members_as_percent_of_their_mean_size": 4.1}, "RPBE against r²SCAN+rVV10": {"on_each_member's_sign": {"agree": 1, "disagree": 1, "too_close_to_tell": 1}, "on_each_pair's_order": {"agree": 3, "disagree": 0}, "mean_difference": -0.66, "mean_absolute_difference_as_percent_of_the_mean_size": 404.1, "mean_absolute_difference_in_changes_between_members_as_percent_of_their_mean_size": 30.6}, "CCSD(T) on a cluster against r²SCAN+rVV10": {"on_each_member's_sign": {"agree": 1, "disagree": 0, "too_close_to_tell": 1}, "on_each_pair's_order": {"agree": 1, "disagree": 0}, "mean_difference": -0.06, "mean_absolute_difference_as_percent_of_the_mean_size": 32.4, "mean_absolute_difference_in_changes_between_members_as_percent_of_their_mean_size": 21.6}, "ωB97M-V on a cluster against r²SCAN+rVV10": {"on_each_member's_sign": {"agree": 1, "disagree": 0, "too_close_to_tell": 1}, "on_each_pair's_order": {"agree": 1, "disagree": 0}, "mean_difference": -0.1, "mean_absolute_difference_as_percent_of_the_mean_size": 54.1, "mean_absolute_difference_in_changes_between_members_as_percent_of_their_mean_size": 0.0}}}]}